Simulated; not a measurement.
{"material": "Mg3TiNi2", "space_group": "Fd-3m (227)", "method": "Plane-wave PAW DFT in our DFT code, on a perfect, fully ordered crystal, which may really be disordered, or stable only at another pressure or temperature. The main method, r²SCAN, relaxed it at 0 K within its space group, and searched its primitive cell for a lower electronic or magnetic state. Its Fermi surface is in r²SCAN, PBEsol, LAK (the meta-GGA of Lebeda, Aschebrock and Kümmel) and HSE06, all from that structure and any moments, with no further search. Spin–orbit coupling is left out unless it's named. The interpolated bands were cut into sheets at a row of energies, for a thermal mean at 295 K, and Chambers's formula was summed over the electrons' semiclassical orbits on them, without magnetic breakdown. Except in any section on phonons, the scattering isn't calculated. Every state is assumed to have either the same mean free path λ or the same relaxation time, whose size then cancels from the weak-field Hall coefficient. In PBEsol the sheets are the program's coarser ones, since the run with the usual ones failed. The Hall tensors for assumed scattering in PBEsol, at 295 K, and any bands' parts of them, come instead from further runs, in which our own code summed the weak-field limit of Chambers's formula over the sheets' triangles, with no orbits. Those sheets were cut at the usual accuracy.", "definitions": "The Hall tensor R is that of E = (R B) × J, and is negative for electrons. Its mean is a third of its trace. The Hall density is 1/|eR|, from that mean, and counts the carriers only for a single round pocket. ρλ is the resistivity times an equal path, and its mean is that of the mean conductivity. The Hall mobility is the size of the mean R over the mean resistivity, so in an anisotropic metal it mixes directions. It's left out where the anisotropy is extreme, or puts it above the mobility for every choice of axes. The ballistic conductance is per area of the named plane. x lies along a, y in the plane of a and b, and z at right angles to both.", "tests": "Our tests, as shares of a Hall tensor's largest component (or of 0.5e-10 m³/C, if that is more), for assumed scattering: in the main method, finer meshes and sheets moved about 4,000 metals' tensors at 0 K by a median 0.3%, about one in 100 by over 10%, and the worst by 56%. Our own sum over the triangles stands in for the orbits where the usual sheets failed, where ρλ differs over tenfold between directions, or where the tensors at 0 and 295 K lie very far apart. In PBEsol, VASP with BoltzTraP2 repeated 131 cells of up to 8 atoms within a median 2.5% for equal paths and 5% for equal times, though a tenth were over about 20% off, and the worst 73%. The finer settings moved the mean transverse magnetoresistance at 100 T nm by a median 0.3% of itself and up to 20%, where it's over 0.001%. HSE06's k-mesh is twice as coarse as the others', and neither it nor the phonons' meshes were tested.", "lab_check": "Our Hall coefficients missed their lab check, which was fixed beforehand for equal paths. In 15 nonmagnetic compounds at room temperature, two of them silicides and none an aluminide, the main method's differed from the measured ones by a median 59%, with one sign wrong, and 5 of 14 elements' signs were wrong too. For equal times the compounds' differed by 57%, with no sign wrong. With the phonons' own scattering they differed by 39%, with no sign wrong, in the 14 that gave a value. Most of the measurements are of films or were read off figures, and three doubtful ones were left out. Other studies of three of our worst misses, which we looked for only afterwards, differ from those used by up to tenfold and lie nearer to ours, so these figures may overstate our errors up to twofold.", "doubts": ["Some of these results are doubtful; see the notes after them."], "with_the_phonons'_scattering": "Its phonons weren't calculated, so its stability is unchecked too.", "Hall_coefficient_at_295_K_for_assumed_scattering_1e-10_m3_C": {"r²SCAN": {"equal_mean_free_paths": 2.79, "equal_relaxation_times": 3.74}, "PBEsol": {"equal_mean_free_paths": 2.74, "equal_relaxation_times": 3.64}, "LAK": {"equal_mean_free_paths": 2.62, "equal_relaxation_times": 3.55}, "HSE06": {"equal_mean_free_paths": 2.66, "equal_relaxation_times": 4.03}}, "its_mean_for_equal_paths": {"sign": "All 4 methods with a value have it positive, though they share that assumption.", "range_across_methods_1e-10_m3_C": 0.17, "as_percent_of_their_mean_size": 6.3}, "from_that_mean": {"r²SCAN": {"sign": "as of holes", "Hall_density_1e22_per_cm3": 2.24, "Hall_density_per_atom": 0.36, "Hall_mobility_for_each_nm_of_path_cm2_V_s": 1.23}, "PBEsol": {"sign": "as of holes", "Hall_density_1e22_per_cm3": 2.28, "Hall_density_per_atom": 0.367, "Hall_mobility_for_each_nm_of_path_cm2_V_s": 1.2}, "LAK": {"sign": "as of holes", "Hall_density_1e22_per_cm3": 2.38, "Hall_density_per_atom": 0.384, "Hall_mobility_for_each_nm_of_path_cm2_V_s": 1.16}, "HSE06": {"sign": "as of holes", "Hall_density_1e22_per_cm3": 2.35, "Hall_density_per_atom": 0.378, "Hall_mobility_for_each_nm_of_path_cm2_V_s": 1.15}}, "by_band_in_r²SCAN_for_equal_paths": {"about": "The bands near the Fermi level, upwards in energy, but for those with next to no part. Two that a screw axis sticks together on a face of the zone count as one.", "bands": [{"percent_of_the_conductivity": 3.5, "part_of_the_mean_Hall_coefficient_1e-10_m3_C": 0.828}, {"percent_of_the_conductivity": 16.7, "part_of_the_mean_Hall_coefficient_1e-10_m3_C": 2.04}, {"percent_of_the_conductivity": 27.1, "part_of_the_mean_Hall_coefficient_1e-10_m3_C": 3.12}, {"percent_of_the_conductivity": 28.7, "part_of_the_mean_Hall_coefficient_1e-10_m3_C": -1.16}, {"percent_of_the_conductivity": 24.0, "part_of_the_mean_Hall_coefficient_1e-10_m3_C": -2.04}]}, "magnetoresistance": {"about": "The rise of the resistivity in a field, in % and to no finer than 0.001, for equal paths. It depends only on the field times the path. A mean is over fields and currents along x, y and z. These values have no lab check.", "transverse_mean": {"r²SCAN": {"100 T nm": 1.5, "1000 T nm": 42.0}, "PBEsol": {"100 T nm": 1.7, "1000 T nm": 41.0}, "LAK": {"100 T nm": 1.5, "1000 T nm": 42.0}, "HSE06": {"100 T nm": 2.2, "1000 T nm": 45.0}}, "longitudinal_mean": {"r²SCAN": {"100 T nm": 0.67, "1000 T nm": 18.0}, "PBEsol": {"100 T nm": 0.69, "1000 T nm": 18.0}, "LAK": {"100 T nm": 0.65, "1000 T nm": 18.0}, "HSE06": {"100 T nm": 0.81, "1000 T nm": 18.0}}}, "Fermi_surface": {"r²SCAN": {"rho_lambda_1e-16_ohm_m2": 22.6, "mean_speed_1e5_m_s": 3.33, "ballistic_conductance_1e15_S_m2": {"(001)": 0.324, "(110)": 0.329, "(111)": 0.337}}, "PBEsol": {"rho_lambda_1e-16_ohm_m2": 22.8, "mean_speed_1e5_m_s": 2.99, "ballistic_conductance_1e15_S_m2": {"(001)": 0.321, "(110)": 0.326, "(111)": 0.335}}, "LAK": {"rho_lambda_1e-16_ohm_m2": 22.5, "mean_speed_1e5_m_s": 3.43, "ballistic_conductance_1e15_S_m2": {"(001)": 0.326, "(110)": 0.33, "(111)": 0.339}}, "HSE06": {"rho_lambda_1e-16_ohm_m2": 23.0, "mean_speed_1e5_m_s": 4.23, "ballistic_conductance_1e15_S_m2": {"(001)": 0.318, "(110)": 0.323, "(111)": 0.333}}}, "at_0_K": {"Hall_coefficient_1e-10_m3_C": {"r²SCAN": {"equal_mean_free_paths": 2.84, "equal_relaxation_times": 3.62}}, "largest_change_of_a_component_with_finer_meshes_and_sheets_in_r²SCAN": {"equal_mean_free_paths": {"1e-10_m3_C": 0.003, "percent_of_the_largest_component": 0.1}, "equal_relaxation_times": {"1e-10_m3_C": 0.004, "percent_of_the_largest_component": 0.1}}}, "copper_calculated_likewise": {"Hall_coefficient_at_295_K_1e-10_m3_C": {"with_the_phonons'_scattering": {"r²SCAN": -0.399, "PBEsol": -0.389, "RPBE": -0.477}, "equal_mean_free_paths": {"r²SCAN": -0.357, "PBEsol": -0.358, "LAK": -0.35, "HSE06": -0.375}, "equal_relaxation_times": {"r²SCAN": -0.452, "PBEsol": -0.453, "LAK": -0.444, "HSE06": -0.472}}, "transverse_magnetoresistance_at_100_T_nm_percent": {"r²SCAN": 0.027, "PBEsol": 0.027, "LAK": 0.027, "HSE06": 0.028}}, "structure_in_r²SCAN": {"conventional_cell": {"lengths_A": [11.5613, 11.5613, 11.5613], "angles_deg": [90.0, 90.0, 90.0]}, "primitive_vectors_A": [[0.0, 5.7806, 5.7806], [5.7806, 0.0, 5.7806], [5.7806, 5.7806, 0.0]], "fractional_sites": [["Mg", 0.4425, 0.0575, 0.0575], ["Mg", 0.0575, 0.4425, 0.4425], ["Mg", 0.0575, 0.4425, 0.0575], ["Mg", 0.4425, 0.0575, 0.4425], ["Mg", 0.0575, 0.0575, 0.4425], ["Mg", 0.4425, 0.4425, 0.0575], ["Mg", 0.8075, 0.1925, 0.8075], ["Mg", 0.1925, 0.8075, 0.1925], ["Mg", 0.1925, 0.8075, 0.8075], ["Mg", 0.8075, 0.1925, 0.1925], ["Mg", 0.1925, 0.1925, 0.8075], ["Mg", 0.8075, 0.8075, 0.1925], ["Ti", 0.625, 0.625, 0.625], ["Ti", 0.625, 0.625, 0.125], ["Ti", 0.625, 0.125, 0.625], ["Ti", 0.125, 0.625, 0.625], ["Ni", 0.8294, 0.8294, 0.8294], ["Ni", 0.8294, 0.8294, 0.5118], ["Ni", 0.8294, 0.5118, 0.8294], ["Ni", 0.5118, 0.8294, 0.8294], ["Ni", 0.4206, 0.4206, 0.7382], ["Ni", 0.4206, 0.4206, 0.4206], ["Ni", 0.4206, 0.7382, 0.4206], ["Ni", 0.7382, 0.4206, 0.4206]]}, "notes_on_the_results": {"doubts": ["In HSE06 the program warned of a possible lower state, with a gap or unpaired spins, though true metals can get that warning too. None was searched for."]}, "run_times": ["r²SCAN relaxation of the crystal, with a search for lower electronic states, in our DFT code (24 atoms): 276 s on 32 vCPUs (AMD EPYC 9755).", "r²SCAN Fermi sheets at 295 K, with their orbits in a magnetic field, in our DFT code (24 atoms): 391 s on 16 vCPUs (Intel Xeon).", "r²SCAN Fermi sheets at 0 K, with their orbits in a magnetic field, in our DFT code, 2 runs (24 atoms): 25 to 42 s each on 16 vCPUs (AMD EPYC).", "PBEsol Fermi sheets at 295 K, with their orbits in a magnetic field, in our DFT code, in which at least one calculation stopped for want of memory: 136 s on 16 vCPUs (Intel Xeon).", "PBEsol Fermi sheets at 295 K, with their orbits in a magnetic field, in our DFT code (24 atoms): 61 s on 16 vCPUs (Intel Xeon).", "LAK Fermi sheets at 295 K, with their orbits in a magnetic field, in our DFT code (24 atoms): 330 s on 16 vCPUs (AMD EPYC 9755).", "HSE06 Fermi sheets at 295 K, with their orbits in a magnetic field, in our DFT code (24 atoms): 271 s on 16 vCPUs (AMD EPYC).", "PBEsol Fermi sheets at 295 K, for the sum over their triangles, in our DFT code, 2 runs (24 atoms): 35 to 124 s each on 16 vCPUs (AMD EPYC)."]}